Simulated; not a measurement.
{"series": "The antiphase boundary on (2 3 1), with the vector 1/2[1 -1 1], in CsCl type conductors", "what_changes": "the conductor", "about": "These values are gathered from the members' own records, and the series may have further members that aren't given here. A pair of members is compared in the methods that have both. The methods disagree on it if two put it in opposite orders, each by more than any stated margin, and it's otherwise too close to tell if one is within that margin. Signs are counted likewise. A percentage is null where the mean size is within the margin. Agreement between methods doesn't show that they're right.", "quantities": [{"quantity": "the specific resistance at 300 K, in fΩ m²", "methods_and_checks": [{"for": ["CoAl (CsCl type), where it slid into another fault, of about [0.36 -0.38 0.43]"], "about": "A resistance is from the Landauer transmission, and leaves out the perfect crystals' ballistic one. We found no usable measurement of the resistance of a boundary or fault in such a compound. On elemental metals' clean boundaries this method missed its lab check, as in earlier studies, since real polycrystals resisted up to several times as much. These energies haven't been compared with measurements."}, {"for": ["IrAl (CsCl type), where it slid into another fault, of about [0.28 -0.32 0.39]", "NiAl (CsCl type), where it slid into another fault, of about [0.35 -0.38 0.46]", "OsAl (CsCl type), where it slid into another fault, of about [0.65 -0.62 0.57]", "RuAl (CsCl type), where it slid into another fault, of about [0.61 -0.59 0.55]", "ScAl (CsCl type)"], "about": "Plane-wave DFT, of a sharp fault that r²SCAN relaxed. A resistance is from the Landauer transmission, and leaves out the perfect crystals' ballistic one. We found no usable measurement of the resistance of a boundary or fault in such a compound. On elemental metals' clean boundaries this method missed its lab check, as in earlier studies, since real polycrystals resisted up to several times as much. These energies haven't been compared with measurements."}], "members": [{"member": "CoAl (CsCl type), where it slid into another fault, of about [0.36 -0.38 0.43]"}, {"member": "IrAl (CsCl type), where it slid into another fault, of about [0.28 -0.32 0.39]", "note": "Its two sides slid by a further 0.9 Å, so its vector is now about [0.28 -0.32 0.39] in the conventional cell's three vectors, and its values aren't those of the ideal antiphase boundary. In r²SCAN and LAK: a crystal's potential in the slab strays from its bulk's by over 0.15 eV somewhere, so the slab may be too short.", "r²SCAN": 5.23, "PBEsol": 4.95, "LAK": 5.89, "PBEsol+SOC": 7.25}, {"member": "NiAl (CsCl type), where it slid into another fault, of about [0.35 -0.38 0.46]", "note": "Its two sides slid by a further 0.6 Å, so its vector is now about [0.35 -0.38 0.46] in the conventional cell's three vectors, and its values aren't those of the ideal antiphase boundary.", "r²SCAN": 0.238, "PBEsol": 0.229, "LAK": 0.255}, {"member": "OsAl (CsCl type), where it slid into another fault, of about [0.65 -0.62 0.57]", "note": "Its two sides slid by a further 0.6 Å, so its vector is now about [0.65 -0.62 0.57] in the conventional cell's three vectors, and its values aren't those of the ideal antiphase boundary.", "r²SCAN": 1.38, "PBEsol": 1.3, "LAK": 1.44, "PBEsol+SOC": 1.39}, {"member": "RuAl (CsCl type), where it slid into another fault, of about [0.61 -0.59 0.55]", "note": "Its two sides slid by a further 0.5 Å, so its vector is now about [0.61 -0.59 0.55] in the conventional cell's three vectors, and its values aren't those of the ideal antiphase boundary.", "r²SCAN": 1.45, "PBEsol": 1.39, "LAK": 1.53}, {"member": "ScAl (CsCl type)", "r²SCAN": 3.11, "PBEsol": 3.14, "LAK": 3.19}]}, {"quantity": "the energy, in J/m²", "methods_and_checks": [{"for": ["CoAl (CsCl type), where it slid into another fault, of about [0.36 -0.38 0.43]"], "about": "A resistance is from the Landauer transmission, and leaves out the perfect crystals' ballistic one. We found no usable measurement of the resistance of a boundary or fault in such a compound. On elemental metals' clean boundaries this method missed its lab check, as in earlier studies, since real polycrystals resisted up to several times as much. These energies haven't been compared with measurements."}, {"for": ["IrAl (CsCl type), where it slid into another fault, of about [0.28 -0.32 0.39]", "NiAl (CsCl type), where it slid into another fault, of about [0.35 -0.38 0.46]", "OsAl (CsCl type), where it slid into another fault, of about [0.65 -0.62 0.57]", "RuAl (CsCl type), where it slid into another fault, of about [0.61 -0.59 0.55]", "ScAl (CsCl type)"], "about": "Plane-wave DFT, of a sharp fault that r²SCAN relaxed. A resistance is from the Landauer transmission, and leaves out the perfect crystals' ballistic one. We found no usable measurement of the resistance of a boundary or fault in such a compound. On elemental metals' clean boundaries this method missed its lab check, as in earlier studies, since real polycrystals resisted up to several times as much. These energies haven't been compared with measurements."}], "members": [{"member": "CoAl (CsCl type), where it slid into another fault, of about [0.36 -0.38 0.43]"}, {"member": "IrAl (CsCl type), where it slid into another fault, of about [0.28 -0.32 0.39]", "note": "Its two sides slid by a further 0.9 Å, so its vector is now about [0.28 -0.32 0.39] in the conventional cell's three vectors, and its values aren't those of the ideal antiphase boundary. In r²SCAN and LAK: a crystal's potential in the slab strays from its bulk's by over 0.15 eV somewhere, so the slab may be too short.", "r²SCAN": 0.951, "PBEsol": 0.876, "RPBE": 0.762}, {"member": "NiAl (CsCl type), where it slid into another fault, of about [0.35 -0.38 0.46]", "note": "Its two sides slid by a further 0.6 Å, so its vector is now about [0.35 -0.38 0.46] in the conventional cell's three vectors, and its values aren't those of the ideal antiphase boundary.", "r²SCAN": 0.783, "PBEsol": 0.746, "RPBE": 0.654}, {"member": "OsAl (CsCl type), where it slid into another fault, of about [0.65 -0.62 0.57]", "note": "Its two sides slid by a further 0.6 Å, so its vector is now about [0.65 -0.62 0.57] in the conventional cell's three vectors, and its values aren't those of the ideal antiphase boundary.", "r²SCAN": 0.501, "PBEsol": 0.493, "RPBE": 0.428}, {"member": "RuAl (CsCl type), where it slid into another fault, of about [0.61 -0.59 0.55]", "note": "Its two sides slid by a further 0.5 Å, so its vector is now about [0.61 -0.59 0.55] in the conventional cell's three vectors, and its values aren't those of the ideal antiphase boundary.", "r²SCAN": 0.856, "PBEsol": 0.843, "RPBE": 0.789}, {"member": "ScAl (CsCl type)", "r²SCAN": 0.391, "PBEsol": 0.423, "RPBE": 0.32}]}]}